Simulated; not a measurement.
{"formula": "Sr2CrSbO6", "space_group": "P2_1/c", "property": "Bader charges", "method": {"name": "r²SCAN+U (U = 1 eV on Cr), with Bader's analysis of the density", "program": "our DFT code", "known_error": "In our tests on over 100 crystals, our DFT code's and VASP's mean charges of an element differed by 0.01 e in the median, and by about 0.3 e at most, in perchlorates, where our DFT code's match a calculation with all the electrons."}, "notes": ["A Bader charge is not an oxidation state: in a salt it's usually smaller, and in an alloy it also counts how the atoms share the space.", "Our own script averages the atoms' charges, and gives any maximum of the density on a bond between two like atoms of a non-metal or metalloid to those atoms.", "The values leave out spin–orbit coupling.", "The remaining notes are on the crystal's structure and ground state.", "In our tests on oxides, the gap in r²SCAN with a U missed measured ones by 0.5 eV on average, and was about as often too wide as too narrow.", "r²SCAN+U can choose the wrong magnetic order, or give one to a crystal that really has none."], "caution": "The crystal's structure or ground state is in some doubt; see the notes after the results.", "values": {"mean_charges_e": {"Sr": 1.63, "Cr": 1.92, "Sb": 3.09, "O": -1.38}, "mean_basin_volumes_Å3": {"Sr": 15.5, "Cr": 7.6, "Sb": 8.4, "O": 12.6}}, "structure": {"cell": {"a": 5.603, "b": 5.566, "c": 9.648, "beta": 125.49}, "sites": [["Sr", "4e", 0.2474, 0.0057, 0.7497], ["Cr", "2a", 0, 0, 0], ["Sb", "2d", 0.5, 0, 0.5], ["O", "4e", 0.2167, 0.2401, 0.4737], ["O", "4e", 0.2342, 0.7422, 0.4738], ["O", "4e", 0.3016, 0.0017, 0.2514]], "relaxed_in": "r²SCAN+U (U = 1 eV on Cr)", "starting_structure": "a calculated one from the Open Quantum Materials Database"}, "ground_state": {"method": "r²SCAN+U", "program": "our DFT code", "energy_above_hull_meV_per_atom": 0, "magnetic_order": "antiferromagnetic"}, "notes_on_the_results": {"notes": ["The remaining notes are on the crystal's structure and ground state.", "In its magnetic order, a distortion strains the crystal by up to 0.2% and shifts atoms by up to 0.05 Å, which is averaged out in the structure that is given."]}, "run_times": {"this_property": ["Our DFT code, r²SCAN+U single point with Bader charges (40 atoms, 96 k-points, spin-polarised): 82 s on 16 vCPUs (AMD EPYC)."]}}